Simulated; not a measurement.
{"formula": "MnInAlS4", "space_group": "Imma", "property": "band gap", "method": {"name": "HSE06, without phonons or spin–orbit coupling", "program": "dft", "known_error": "In our tests on eight chalcogenides of divalent manganese, HSE06 missed the measured gap by 0.3 eV on average, and was about 1 eV too narrow in the one oxide."}, "notes": ["Whether the gap is direct is judged in the zone of the magnetic cell, which is twice as large as the crystal's primitive cell and folds its bands.", "HSE06 can hold up moments and open a false gap in a compound that is really a metal, as many with one d electron or a mixed valence are.", "HSE06 with spin–orbit coupling isn't set up here for magnets.", "Spin–orbit coupling, which is left out, may change this gap.", "The remaining notes are on the crystal's structure and ground state.", "r²SCAN can choose the wrong magnetic order, or give one to a crystal that really has none."], "values": {"band_gap_eV": 1.33, "gap_type": "direct", "least_direct_gap_eV": 1.33, "band_gap_with_spin_orbit_eV": null}, "structure": {"cell": {"a": 7.319, "b": 7.459, "c": 10.426}, "sites": [["Mn", "4c", 0.25, 0.25, 0.25], ["In", "4a", 0, 0, 0], ["Al", "4e", 0, 0.25, 0.6336], ["S", "8h", 0, 0.0079, 0.2498], ["S", "8i", 0.2487, 0.25, 0.4962]], "relaxed_in": "r²SCAN", "starting_structure": "a calculated one from the Alexandria database"}, "ground_state": {"method": "r²SCAN", "program": "dft", "energy_above_hull_meV_per_atom": 51, "band_gap_eV": 0.48, "magnetic_order": "antiferromagnetic"}, "run_times": {"this_property": ["HSE06 single point with band energies (28 atoms, 18 k-points, bands at 7 k-points, spin-polarised): 43 s on 32 vCPUs (AMD EPYC)."]}}